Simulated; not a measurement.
{"formula": "Zn2Ge2AsP3", "space_group": "C2", "property": "electric field gradients and quadrupole couplings", "method": {"name": "r²SCAN", "program": "dft", "known_error": "In our tests on 74 crystals, 83 quadrupole couplings of various elements lay typically 10% from the measured ones, and within 25% four times in five, though small ones can be far off."}, "notes": ["The gradients are for atoms at rest. Vzz is the tensor's principal value of largest size. A coupling is the size of eQVzz/h, for the isotope's tabulated quadrupole moment Q (Stone, IAEA, INDC(NDS)-0833, 2021). A site's number counts its element's sites in the structure's order.", "The remaining notes are on the crystal's structure and ground state.", "The gap in r²SCAN is typically 20 to 30% too narrow, by our tests."], "caution": "Some of these results are doubtful; see the notes after them.", "structure": {"cell": {"a": 12.141, "b": 5.493, "c": 5.511, "beta": 116.75}, "sites": [["Zn", "4c", 0.1291, 0, 0.87], ["Ge", "4c", 0.1264, 0.5134, 0.3812], ["As", "2a", 0, 0.2565, 0], ["P", "2b", 0, 0.7553, 0.5], ["P", "4c", 0.2501, 0.2593, 0.7442]], "relaxed_in": "r²SCAN", "starting_structure": "a calculated one from the Open Quantum Materials Database"}, "values": {"sites": {"Zn": {"Vzz_1e21_V_per_m2": 1.53, "asymmetry": 0.17, "isotope": "67Zn", "quadrupole_coupling_size_MHz": 4.5, "highest_NQR_line_MHz": 1.34}, "Ge": {"Vzz_1e21_V_per_m2": -0.36, "asymmetry": 0.48, "isotope": "73Ge", "quadrupole_coupling_size_MHz": 1.72, "highest_NQR_line_MHz": 0.282}, "As": {"Vzz_1e21_V_per_m2": -18.8, "asymmetry": 0.7, "Vzz_axis": "at 88° to its shortest bond (to Ge)", "isotope": "75As", "quadrupole_coupling_size_MHz": 142, "highest_NQR_line_MHz": 76.3}, "P1": {"Vzz_1e21_V_per_m2": -7.2, "asymmetry": 0.83}, "P2": {"Vzz_1e21_V_per_m2": -7.42, "asymmetry": 0.78}}}, "ground_state": {"method": "r²SCAN", "program": "dft", "energy_above_hull_meV_per_atom": 4, "magnetic_order": "none"}, "notes_on_the_results": {"notes": ["By Löwdin's projections, As's p orbital along the axis of Vzz holds 1.61 electrons, and the two across it 1.17 each on average. These counts move charge from anions to cations, so they compare only between sites with like neighbours, and to about 0.03 electron. They can explain a change of tens of percent in a gradient, but no smaller one.", "Where the asymmetry is near 1, Vzz's sign and axis say little."]}, "run_times": {"this_property": ["r²SCAN single point with electric field gradients (8 atoms, 245 k-points): 10 s on 4 vCPUs (AMD EPYC).", "r²SCAN single point (8 atoms, 245 k-points): 12 s on 4 vCPUs (AMD EPYC).", "Together these used 88 vCPU-seconds."]}}